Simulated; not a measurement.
{"formula": "CuCr4TiSe8", "space_group": "F-43m", "property": "electric field gradients and quadrupole couplings", "method": {"name": "r²SCAN", "program": "dft", "known_error": "In our tests on 74 crystals, none a known magnet or with a U, 83 quadrupole couplings lay typically 10% from the measured ones, but small ones can be far off, and in four salts with nearly degenerate d orbitals Fe's Mössbauer splittings were mostly 1.6 to 3 times too large."}, "notes": ["The gradients are for atoms at rest. Vzz is the tensor's principal value of largest size. A coupling is the size of eQVzz/h, for the isotope's tabulated quadrupole moment Q (Stone, IAEA, INDC(NDS)-0833, 2021). A site's number counts its element's sites in the structure's order.", "The gradients are those of the magnetic state, whose order, uneven filling of the orbitals or slight distortion can give a site a gradient or an asymmetry that the structure's symmetry forbids. Where it makes a site's atoms differ, the largest is given. An NQR line leaves out the hyperfine field of that order, which would split it.", "The remaining notes are on the crystal's structure and ground state.", "Without a U, r²SCAN can turn an insulating sulfide or selenide with moments into a metal, as r²SCAN did GaV₄S₈ in our tests, though most such metals had no gap in HSE06 either.", "r²SCAN can give a metal moments that are too large, or that the real one lacks, and can choose the wrong order."], "caution": "Some of these results are doubtful; see the notes after them.", "structure": {"cell": {"a": 10.553}, "sites": [["Cu", "4a", 0, 0, 0], ["Cr", "16e", 0.6283, 0.6283, 0.6283], ["Ti", "4c", 0.25, 0.25, 0.25], ["Se", "16e", 0.384, 0.384, 0.384], ["Se", "16e", 0.867, 0.867, 0.867]], "relaxed_in": "r²SCAN", "starting_structure": "a calculated one from the Open Quantum Materials Database"}, "values": {"sites": {"Cu": {"Vzz_1e21_V_per_m2": 0.0}, "Cr": {"Vzz_1e21_V_per_m2": -0.72, "asymmetry": 0.0, "Vzz_axis": "along ⟨111⟩", "isotope": "53Cr", "quadrupole_coupling_size_MHz": 2.62, "highest_NQR_line_MHz": 1.31}, "Ti": {"Vzz_1e21_V_per_m2": 0.0}, "Se1": {"Vzz_1e21_V_per_m2": -1.54, "asymmetry": 0.0}, "Se2": {"Vzz_1e21_V_per_m2": 3.26, "asymmetry": 0.0}}}, "ground_state": {"method": "r²SCAN", "program": "dft", "energy_above_hull_meV_per_atom": 33, "magnetic_order": "ferromagnetic"}, "notes_on_the_results": {"notes": ["Among the atoms of Cr, Vzz lies along 4 different directions.", "By Löwdin's projections, Cr's d orbitals hold 4.73 electrons, and dxy + dx²−y² − (dxz + dyz)/2 − dz² is −0.03, with z along the axis of Vzz. These counts move charge from anions to cations, so they compare only between sites with like neighbours, and to about 0.03 electron. A positive imbalance makes Vzz more positive, but uneven p orbitals, which aren't counted, often outweigh it.", "At Se1 and Se2, a coarser mesh of k-points may change the gradient by up to a quarter, or by 0.04 × 10²¹ V/m² where it is small.", "The remaining notes are on the crystal's structure and ground state.", "The Ti ions lie on a symmetry axis and, by a rough count from the net moment, may have their d level partly filled, and no run started from a Jahn–Teller distortion that alternates from ion to ion. So r²SCAN could have missed a gap that needs such a distortion, or an order of the orbitals or charges.", "The ground state's Fermi level lies about 0.3 eV above a gap of about 0.4 eV, with 1 electron between them for every 14 atoms."]}, "run_times": {"this_property": ["r²SCAN single point with electric field gradients, 2 runs (14 atoms, spin-polarised): 42 s (7×7×7 k-mesh) and 62 s (9×9×9 k-mesh) on 16 vCPUs.", "r²SCAN single point (14 atoms, 432 k-points, spin-polarised): 46 s on 16 vCPUs (AMD EPYC).", "Together these used 40 vCPU-minutes."]}}